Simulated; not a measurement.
{"series": "on α-cristobalite SiO₂(101) with 4.9 single silanols per nm²: first MEt₃ binds at O–H and loses Et as C₂H₆; and in this step an H atom takes the grafted group's Et, as C₂H₆", "what_changes": "the central atom M", "about": "These values are gathered from the members' own records, and the series may have further members that aren't given here. A pair of members is compared in the methods that have both. The methods disagree on it if two put it in opposite orders, each by more than any stated margin, and it's otherwise too close to tell if one is within that margin. Signs are counted likewise. A percentage is null where the mean size is within the margin. Agreement between methods doesn't show that they're right.", "quantities": [{"quantity": "the adsorption energy, in eV", "methods_and_checks": [{"for": ["Al"], "about": "Plane-wave PAW DFT on slabs in VASP 6.6.1, with no zero-point terms. A learned potential proposed the structures, r²SCAN+rVV10 converged them, and any other method is a single point on those. This sort of step hasn't been checked against measurements. Where 17 of our saddles' energies from the gas were set against experiments, mostly for small molecules on silicon and metals, r²SCAN+rVV10 was off by 0.38 eV on average (70% of their mean size), and too low in 16. On the same structures the error was 0.30 eV (55%) in rev-vdW-DF2, 0.28 eV (51%) in RPBE. These checks, and any counts of repeated searches, are from calculations in our DFT code, another code. On our DFT code's structures for 81 cases, VASP's barriers and energies differed from that code's by a mean 0.016 eV in r²SCAN+rVV10 (1.4% of their mean size), by 0.009 eV or less in HSE06-D3(BJ) and RPBE (under 1%), and by 0.031 eV in rev-vdW-DF2 (3%). In the 38 quickest of 64 cases that were repeated whole, r²SCAN+rVV10's values differed by a median 0.013 eV (1%). But three of those searches ended with another path or site, and had values up to fourfold, or 1.5 eV, apart. RPBE has no dispersion term, so can put a state that dispersion binds, as it does a large adsorbed molecule, far too high. The methods' agreement is therefore also counted without it."}, {"for": ["Ga"], "about": "Plane-wave PAW DFT on slabs in VASP 6.6.1, with no zero-point terms. A learned potential proposed the structures, r²SCAN+rVV10 converged them, and any other method is a single point on those. This sort of step hasn't been checked against measurements. Where 17 of our saddles' energies from the gas were set against experiments, mostly for small molecules on silicon and metals, r²SCAN+rVV10 was off by 0.38 eV on average (70% of their mean size), and too low in 16. On the same structures the error was 0.30 eV (55%) in rev-vdW-DF2, 0.28 eV (51%) in RPBE. These checks, and any counts of repeated searches, are from calculations in our DFT code, another code. On our DFT code's structures for 81 cases, VASP's barriers and energies differed from that code's by a mean 0.016 eV in r²SCAN+rVV10 (1.4% of their mean size), by 0.009 eV or less in HSE06-D3(BJ) and RPBE (under 1%), and by 0.031 eV in rev-vdW-DF2 (3%). In the 38 quickest of 64 cases that were repeated whole, r²SCAN+rVV10's values differed by a median 0.013 eV (1%). But three of those searches ended with another path or site, and had values up to fourfold, or 1.5 eV, apart. RPBE has no dispersion term, so can put a state that dispersion binds, as it does a large adsorbed molecule, far too high. The methods' agreement is therefore also counted without it. A value “on a cluster” is a hybrid's on the slab, corrected to the named method on a cluster that is cut from it, and so isn't independent of that hybrid's."}], "members": [{"member": "Al", "r²SCAN+rVV10": -0.06, "HSE06-D3(BJ)": 0.06, "rev-vdW-DF2": -0.07, "RPBE": 0.06}, {"member": "Ga", "note": "Its own record lists a doubt. Its path starts with one bond already parted, for which no saddle was located. In its adsorbed state the surface is already a radical, so the gas has begun to react.", "r²SCAN+rVV10": -0.8, "HSE06-D3(BJ)": -0.65, "rev-vdW-DF2": -0.82, "RPBE": -0.75, "ωB97M-V on a cluster": -0.58}], "agreement": {"margin": 0.03, "all methods but RPBE and ωB97M-V on a cluster": {"on_each_member's_sign": {"agree": 1, "disagree": 1}, "on_each_pair's_order": {"agree": 1, "disagree": 0}}, "all methods": {"on_each_member's_sign": {"agree": 1, "disagree": 1}, "on_each_pair's_order": {"agree": 1, "disagree": 0}}, "HSE06-D3(BJ) against r²SCAN+rVV10": {"on_each_member's_sign": {"agree": 1, "disagree": 1}, "on_each_pair's_order": {"agree": 1, "disagree": 0}, "mean_difference": 0.135, "mean_absolute_difference_as_percent_of_the_mean_size": 31.4, "mean_absolute_difference_in_changes_between_members_as_percent_of_their_mean_size": 4.1}, "rev-vdW-DF2 against r²SCAN+rVV10": {"on_each_member's_sign": {"agree": 2, "disagree": 0}, "on_each_pair's_order": {"agree": 1, "disagree": 0}, "mean_difference": -0.015, "mean_absolute_difference_as_percent_of_the_mean_size": 3.5, "mean_absolute_difference_in_changes_between_members_as_percent_of_their_mean_size": 1.4}, "RPBE against r²SCAN+rVV10": {"on_each_member's_sign": {"agree": 1, "disagree": 1}, "on_each_pair's_order": {"agree": 1, "disagree": 0}, "mean_difference": 0.085, "mean_absolute_difference_as_percent_of_the_mean_size": 19.8, "mean_absolute_difference_in_changes_between_members_as_percent_of_their_mean_size": 9.5}}}, {"quantity": "the reaction energy, in eV", "methods_and_checks": [{"for": ["Al"], "about": "Plane-wave PAW DFT on slabs in VASP 6.6.1, with no zero-point terms. A learned potential proposed the structures, r²SCAN+rVV10 converged them, and any other method is a single point on those. This sort of step hasn't been checked against measurements. Where 17 of our saddles' energies from the gas were set against experiments, mostly for small molecules on silicon and metals, r²SCAN+rVV10 was off by 0.38 eV on average (70% of their mean size), and too low in 16. On the same structures the error was 0.30 eV (55%) in rev-vdW-DF2, 0.28 eV (51%) in RPBE. These checks, and any counts of repeated searches, are from calculations in our DFT code, another code. On our DFT code's structures for 81 cases, VASP's barriers and energies differed from that code's by a mean 0.016 eV in r²SCAN+rVV10 (1.4% of their mean size), by 0.009 eV or less in HSE06-D3(BJ) and RPBE (under 1%), and by 0.031 eV in rev-vdW-DF2 (3%). In the 38 quickest of 64 cases that were repeated whole, r²SCAN+rVV10's values differed by a median 0.013 eV (1%). But three of those searches ended with another path or site, and had values up to fourfold, or 1.5 eV, apart. RPBE has no dispersion term, so can put a state that dispersion binds, as it does a large adsorbed molecule, far too high. The methods' agreement is therefore also counted without it."}, {"for": ["Ga"], "about": "Plane-wave PAW DFT on slabs in VASP 6.6.1, with no zero-point terms. A learned potential proposed the structures, r²SCAN+rVV10 converged them, and any other method is a single point on those. This sort of step hasn't been checked against measurements. Where 17 of our saddles' energies from the gas were set against experiments, mostly for small molecules on silicon and metals, r²SCAN+rVV10 was off by 0.38 eV on average (70% of their mean size), and too low in 16. On the same structures the error was 0.30 eV (55%) in rev-vdW-DF2, 0.28 eV (51%) in RPBE. These checks, and any counts of repeated searches, are from calculations in our DFT code, another code. On our DFT code's structures for 81 cases, VASP's barriers and energies differed from that code's by a mean 0.016 eV in r²SCAN+rVV10 (1.4% of their mean size), by 0.009 eV or less in HSE06-D3(BJ) and RPBE (under 1%), and by 0.031 eV in rev-vdW-DF2 (3%). In the 38 quickest of 64 cases that were repeated whole, r²SCAN+rVV10's values differed by a median 0.013 eV (1%). But three of those searches ended with another path or site, and had values up to fourfold, or 1.5 eV, apart. RPBE has no dispersion term, so can put a state that dispersion binds, as it does a large adsorbed molecule, far too high. The methods' agreement is therefore also counted without it. A value “on a cluster” is a hybrid's on the slab, corrected to the named method on a cluster that is cut from it, and so isn't independent of that hybrid's."}], "members": [{"member": "Al", "r²SCAN+rVV10": -1.01, "HSE06-D3(BJ)": -0.95, "rev-vdW-DF2": -1.16, "RPBE": -1.48}, {"member": "Ga", "note": "Its own record lists a doubt.", "r²SCAN+rVV10": -1.3, "HSE06-D3(BJ)": -1.26, "rev-vdW-DF2": -1.42, "RPBE": -1.99, "ωB97M-V on a cluster": -1.25}], "agreement": {"margin": 0.03, "all methods but RPBE and ωB97M-V on a cluster": {"on_each_member's_sign": {"agree": 2, "disagree": 0}, "on_each_pair's_order": {"agree": 1, "disagree": 0}}, "all methods": {"on_each_member's_sign": {"agree": 2, "disagree": 0}, "on_each_pair's_order": {"agree": 1, "disagree": 0}}, "HSE06-D3(BJ) against r²SCAN+rVV10": {"on_each_member's_sign": {"agree": 2, "disagree": 0}, "on_each_pair's_order": {"agree": 1, "disagree": 0}, "mean_difference": 0.05, "mean_absolute_difference_as_percent_of_the_mean_size": 4.3, "mean_absolute_difference_in_changes_between_members_as_percent_of_their_mean_size": 6.9}, "rev-vdW-DF2 against r²SCAN+rVV10": {"on_each_member's_sign": {"agree": 2, "disagree": 0}, "on_each_pair's_order": {"agree": 1, "disagree": 0}, "mean_difference": -0.135, "mean_absolute_difference_as_percent_of_the_mean_size": 11.7, "mean_absolute_difference_in_changes_between_members_as_percent_of_their_mean_size": 10.3}, "RPBE against r²SCAN+rVV10": {"on_each_member's_sign": {"agree": 2, "disagree": 0}, "on_each_pair's_order": {"agree": 1, "disagree": 0}, "mean_difference": -0.58, "mean_absolute_difference_as_percent_of_the_mean_size": 50.2, "mean_absolute_difference_in_changes_between_members_as_percent_of_their_mean_size": 75.9}}}]}